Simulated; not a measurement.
{"formula": "Ni2Pt", "space_group": "C2/m", "property": "magnetic moments under pressure", "method": {"name": "r²SCAN, from cells of slightly less and more volume with the shape and atoms relaxed, at 0 K", "program": "dft", "known_error": "In our tests of r²SCAN on three strongly magnetic metals, the net moment's fall with pressure was within 12% of the measured one in two of them, but three times too small in YFe₂, and in 29 crystals whose d ln m/d ln V was 1 or more, another meta-GGA found no magnetic order in half, and typically differed by a factor of two in the rest."}, "notes": ["The values leave out spin–orbit coupling.", "The remaining notes are on the crystal's structure and ground state.", "r²SCAN can give a metal moments that are too large, or that the real one lacks, and can choose the wrong order."], "caution": "Some of these results are doubtful; see the notes after them.", "structure": {"cell": {"a": 8.098, "b": 3.696, "c": 5.171, "beta": 107.14}, "sites": [["Ni", "2a", 0, 0, 0], ["Ni", "2c", 0, 0, 0.5], ["Ni", "4i", 0.3316, 0, 0.1641], ["Pt", "4i", 0.34, 0, 0.6791]], "relaxed_in": "r²SCAN", "starting_structure": "a calculated one from the Alexandria database"}, "values": {"log_moment_slope_with_log_volume": 0.82, "hydrostatic_bulk_modulus_GPa": 225}, "ground_state": {"method": "r²SCAN", "program": "dft", "energy_above_hull_meV_per_atom": 9, "magnetic_order": "ferromagnetic"}, "notes_on_the_results": {"notes": ["With 2% less and more volume (steps of 0.02 in ln V), and the shape and atoms relaxed, in the same magnetic order, the pressure changes by +4.74 and −4.27 GPa, which is a bulk modulus of 225 GPa. Each 1% of volume changes a by 0.35%, b by 0.31% and c by 0.34%, and the angles too.", "The integral of the spin density's size, which is 0.81 μB per atom, changes by −1.70% when squeezed and by +1.58% when stretched, so d ln m/d ln V is 0.82. The net moment changes by −0.031 and +0.028 μB per formula unit.", "Its elastic constants didn't settle whether the structure is mechanically stable, and these results are for it with its symmetry kept."]}, "run_times": {"this_property": ["r²SCAN relaxation in a fixed cell, 9 runs (6 atoms, 1,280 k-points, spin-polarised): from 22 s (1 step) to 52 s (4 steps) on 16 vCPUs (AMD EPYC), summing to 5.2 min."]}}